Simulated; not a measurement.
{"formula": "C7H5BiMoO2", "space_group": "C2/c", "property": "orbital make-up of the electronic states", "method": {"name": "r²SCAN+rVV10, with Löwdin's projections of the states", "program": "our DFT code", "known_error": "In our tests on 61 crystals, our DFT code and VASP agreed within 0.05 eV on a centre and 1 point on a share nine times in ten, but another choice of orbitals often changes a share by 10 to 60% of itself, and typically moves a centre by 0.1 eV, or by 0.3 for an early metal's d and 0.7 for a metal's p."}, "notes": ["Our DFT code projects the states on free atoms' orbitals, made orthogonal by Löwdin's method, and our own script averages over energy, so counts and shares are approximate.", "A shell's centre is the mean energy of the middle 80% of its filled states, over all its element's atoms, and its marks are the means around their 10% and 90% points. Its count includes its share of the bonds, so a formally empty shell has one too.", "What a shell has below the lowest energy that is counted, as in the 2s bands of N, O and F, is left out, so its count can be short.", "Energies are from the valence-band top, and states are counted down to −12 eV, or −17 for Bi 6s. A shell may have gaps between its marks, so its centre is a mean and needn't be a level. Weight in a distant band can pull a mark far out, and the centre too.", "The shares of the highest filled and the lowest empty state are means over any states that are degenerate with them. Those within 0.3 eV can differ, since a flatter band nearby can outweigh that state.", "The rest of the states lies in shells that aren't named, such as most elements' outer s, or in no orbital, as between the atoms. Most metals' empty p shells aren't projected on, so their neighbours' counts and shares take in part of that weight.", "These states are calculated without spin–orbit coupling, which would split Bi 6p.", "The remaining notes are on the crystal's structure and ground state.", "With spin–orbit coupling a gap in r²SCAN+rVV10 is usually too narrow, so it needn't be nearer the real one than the gap without."], "caution": "The crystal's structure or ground state is in some doubt; see the notes after the results.", "structure": {"cell": {"a": 16.335, "b": 7.621, "c": 14.387, "beta": 116.43}, "sites": [["Mo", "8f", 0.1072, 0.2185, 0.3108], ["H", "8f", 0.0299, 0.4631, 0.6606], ["H", "8f", 0.1149, 0.2924, 0.1012], ["H", "8f", 0.1346, 0.3935, 0.8631], ["H", "8f", 0.2148, 0.0946, 0.5717], ["H", "8f", 0.2282, 0.2935, 0.7325], ["C", "8f", 0.0882, 0.2787, 0.4324], ["C", "8f", 0.0936, 0.474, 0.21], ["C", "8f", 0.1383, 0.3433, 0.1788], ["C", "8f", 0.1489, 0.4891, 0.8167], ["C", "8f", 0.1899, 0.0261, 0.3872], ["C", "8f", 0.2218, 0.3003, 0.2662], ["C", "8f", 0.2289, 0.4049, 0.3516], ["Bi", "8f", 0.0121, 0.0433, 0.6574], ["O", "8f", 0.0826, 0.3321, 0.5052], ["O", "8f", 0.2437, 0.0799, 0.933]], "relaxed_in": "r²SCAN+rVV10", "starting_structure": "a measured one from the Crystallography Open Database"}, "values": {"filled_shells": {"Mo 4d": {"electrons_per_atom": 5.1, "centre_eV": -2.25, "lower_mark_eV": -7.0, "upper_mark_eV": -0.2}, "H 1s": {"electrons_per_atom": 0.7, "centre_eV": -7.24, "lower_mark_eV": -9.8, "upper_mark_eV": -5.1}, "C 2p": {"electrons_per_atom": 2.7, "centre_eV": -5.7, "lower_mark_eV": -9.5, "upper_mark_eV": -2.2}, "Bi 6s": {"electrons_per_atom": 1.8, "centre_eV": -9.9, "lower_mark_eV": -11.5, "upper_mark_eV": -5.9}, "Bi 6p": {"electrons_per_atom": 3.0, "centre_eV": -1.35, "lower_mark_eV": -4.8, "upper_mark_eV": -0.2}, "O 2p": {"electrons_per_atom": 4.5, "centre_eV": -6.46, "lower_mark_eV": -9.3, "upper_mark_eV": -3.0}}, "shares_within_0.3_eV_of_the_valence_band_top_percent": {"Mo 4d": 45, "Bi 6p": 27, "C 2p": 14, "O 2p": 10, "the rest": 3}, "shares_within_0.3_eV_of_the_conduction_band_bottom_percent": {"Bi 6p": 32, "Mo 4d": 29, "C 2p": 26, "O 2p": 8, "H 1s": 1, "the rest": 4}, "shares_of_the_highest_filled_state_percent": {"Bi 6p": 42, "Mo 4d": 34, "C 2p": 13, "O 2p": 7, "the rest": 3}, "shares_of_the_lowest_empty_state_percent": {"Bi 6p": 40, "Mo 4d": 25, "C 2p": 22, "O 2p": 7, "H 1s": 1, "the rest": 5}}, "ground_state": {"method": "r²SCAN+rVV10", "program": "our DFT code", "energy_above_hull_meV_per_atom": 313, "magnetic_order": "none"}, "notes_on_the_results": {"notes": ["The remaining notes are on the crystal's structure and ground state.", "The ground state's band edges weren't searched for again with spin–orbit coupling, so its gap with that may be too wide.", "In our tests on crystals of molecules, so narrow a gap in r²SCAN+rVV10 was typically 25 to 40% narrower than HSE06's."]}, "run_times": {"this_property": ["Our DFT code, r²SCAN+rVV10 single point with density of states (64 atoms, 4×4×4 k-mesh, 9×9×9 k-mesh for the density of states): 8.8 min on 16 vCPUs (Intel Xeon)."]}}